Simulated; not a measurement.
{"formula": "Ca4C3S", "space_group": "P1", "property": "electric field gradients and quadrupole couplings", "method": {"name": "r²SCAN", "program": "dft", "known_error": "These runs use's own PAW data, which differ from the ground state's."}, "notes": ["The gradients are for atoms at rest. Vzz is the tensor's principal value of largest size. A coupling is the size of eQVzz/h, for the isotope's tabulated quadrupole moment Q (Stone, IAEA, INDC(NDS)-0833, 2021). A site's number counts its element's sites in the structure's order."], "caution": "Some of these results are doubtful; see the notes after them.", "values": {"sites": {"Ca1": {"Vzz_1e21_V_per_m2": -1.69, "asymmetry": 0.79, "isotope": "43Ca", "quadrupole_coupling_size_MHz": 1.67, "highest_NQR_line_MHz": 0.333}, "Ca2": {"Vzz_1e21_V_per_m2": 2.9, "asymmetry": 0.65, "isotope": "43Ca", "quadrupole_coupling_size_MHz": 2.86, "highest_NQR_line_MHz": 0.585}, "Ca3": {"Vzz_1e21_V_per_m2": 2.84, "asymmetry": 0.52, "isotope": "43Ca", "quadrupole_coupling_size_MHz": 2.8, "highest_NQR_line_MHz": 0.584}, "Ca4": {"Vzz_1e21_V_per_m2": -1.54, "asymmetry": 0.85, "isotope": "43Ca", "quadrupole_coupling_size_MHz": 1.52, "highest_NQR_line_MHz": 0.3}, "C1": {"Vzz_1e21_V_per_m2": -1.58, "asymmetry": 0.74}, "C2": {"Vzz_1e21_V_per_m2": -4.44, "asymmetry": 0.26}, "C3": {"Vzz_1e21_V_per_m2": -1.59, "asymmetry": 0.72}, "S": {"Vzz_1e21_V_per_m2": 0.78, "asymmetry": 0.79, "Vzz_axis": "at 76° to its shortest bond (to Ca)", "isotope": "33S", "quadrupole_coupling_size_MHz": 1.32, "highest_NQR_line_MHz": 0.724}}}, "structure": {"cell": {"a": 3.886, "b": 5.46, "c": 7.667, "alpha": 84.39, "beta": 89.79, "gamma": 83.2}, "sites": [["Ca", "1a", 0, 0, 0], ["Ca", "1a", 0.0132, 0.0935, 0.4714], ["Ca", "1a", 0.5481, 0.5345, 0.7891], ["Ca", "1a", 0.5825, 0.6265, 0.273], ["C", "1a", 0.1158, 0.5197, 0.0499], ["C", "1a", 0.2924, 0.3166, 0.1327], ["C", "1a", 0.4697, 0.1167, 0.2182], ["S", "1a", 0.5114, 0.0418, 0.7393]], "relaxed_in": "r²SCAN", "starting_structure": "a calculated one from the Open Quantum Materials Database"}, "ground_state": {"method": "r²SCAN", "program": "dft", "energy_above_hull_meV_per_atom": 100, "magnetic_order": "none"}, "notes_on_the_results": {"notes": ["By Löwdin's projections in the DFT code, S's p orbital along the axis of Vzz holds 1.63 electrons, and the two across it 1.64 each on average. These counts move charge from anions to cations, so they compare only between sites with like neighbours, and to about 0.03 electron. In our tests an imbalance of under 0.2 electron followed the gradient poorly.", "At Ca1, Ca2, Ca3, Ca4, C1, C2 and C3, a coarser mesh of k-points may change the gradient by up to a quarter, or by 0.04 × 10²¹ V/m² where it is small.", "Where the asymmetry is near 1, Vzz's sign and axis say little.", "The remaining notes are on the crystal's structure and ground state.", "The ground state's bands, in r²SCAN, touch or overlap only slightly, and that functional can close a real gap."]}, "run_times": {"this_property": ["r²SCAN single point with electric field gradients (8 atoms, 2,574 k-points): 77 s on 16 vCPUs (Intel Xeon).", "r²SCAN single point with electric field gradients on a coarser k-mesh as a check (8 atoms, 1,188 k-points): 3.3 min on 4 vCPUs (Intel Xeon).", "r²SCAN single point (8 atoms, 240 k-points): 17 s on 4 vCPUs (AMD EPYC).", "Together these used 35 vCPU-minutes."]}}